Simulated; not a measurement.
{"formula": "V2O5", "space_group": "Cc", "property": "surface energy and band edges", "of": {"face": "(1 1 0)", "terminations": ["O, with V at 0.81 Å beneath it as cut", "O, with 2 O at 0.78 Å beneath it as cut"]}, "method": {"name": "r²SCAN on a slab", "program": "dft"}, "notes": ["The cut parts a slightly buckled plane of atoms, and a face that ends in the whole plane can have very different values.", "The cut breaks 5.3 V–O (1.71 to 1.92 Å) bonds per nm², for the two new faces together.", "The slab's two sides differ, so its energy and stress are their means, and any pair of numbers is in the order of the terminations.", "The slab is bare and stoichiometric. A learned potential (PET-OMat) chose its cut.", "The remaining notes are on the crystal's structure and ground state.", "The gap in r²SCAN is typically 20 to 30% too narrow, by our tests."], "caution": "Some of these results are doubtful; see the notes after them.", "structure": {"cell": {"a": 7.603, "b": 7.31, "c": 7.568, "beta": 116.41}, "sites": [["V", "4a", 0, 0.1266, 0], ["V", "4a", 0.2024, 0.2708, 0.7061], ["O", "4a", 0.1191, 0.2632, 0.9038], ["O", "4a", 0.1623, -0.0197, 0.1732], ["O", "4a", 0.3306, 0.5039, 0.3222], ["O", "4a", 0.3906, 0.245, 0.6119], ["O", "4a", 0.5167, 0.1575, 0.0203]], "relaxed_in": "r²SCAN", "starting_structure": "a calculated one from the Open Quantum Materials Database", "slab": {"atoms": 70, "thickness_A": 24.9, "surface_cell": {"a": 5.27, "b": 7.57, "gamma": 108.7}}}, "values": {"mean_surface_energy_J_per_m2": null, "ionisation_energy_eV": null, "electron_affinity_eV": null}, "ground_state": {"method": "r²SCAN", "program": "dft", "energy_above_hull_meV_per_atom": 15, "magnetic_order": "none"}, "notes_on_the_results": {"notes": ["As cut, the slab has an electric field inside, from a polar cut or from charge that passes between its sides, and it wasn't relaxed. Another termination of this face needn't have one. Such a field tilts a slab's levels, and makes its energy depend on its thickness. So its figures are unreliable, and none is given as a value.", "The remaining notes are on the crystal's structure and ground state.", "The crystal lies 15 meV per atom above another structure of this formula, one from our own calculations in space group P4/n."], "on_the_method": {"known_error": "None applies, since it gives no value."}}, "run_times": {"this_property": ["The learned potential PET-OMat, first guess at the structure, which DFT may not use (14 atoms): 14 s on 4 vCPUs (AMD EPYC).", "The learned potential PET-OMat, screening and relaxations of candidate slabs, 2 runs (at most 128 atoms): 6.7 min (1 face) and 21 min (13 faces) on 16 vCPUs (AMD EPYC).", "r²SCAN single point, 8 runs: from 36 s (70 atoms, 8 k-points, cell with vacuum) to 4.8 min (70 atoms, 88 k-points, cell with vacuum) on 16 vCPUs (AMD EPYC), summing to 18 min.", "r²SCAN single point, 2 runs (14 atoms): 16 s (60 k-points) and 19 s (56 k-points) on 4 vCPUs (AMD EPYC).", "r²SCAN single point with band energies, 2 runs (14 atoms, bands at 1 k-point): 13 s (45 k-points) and 15 s (63 k-points) on 4 vCPUs (AMD EPYC).", "HSE06 single point with band energies (14 atoms, 63 k-points, bands at 2 k-points): 28 s on 16 vCPUs (AMD EPYC).", "Together these used 12 vCPU-hours.", "These runs were for 3 cuts of its faces together."]}}